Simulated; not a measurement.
{"title": "Si₂Cl₆(g) → Si₂Cl₅* + Cl*, at the two atoms of one dimer (bare Si and bare Si) on otherwise Cl-covered Si(001)-2×1", "sort": "dissociative adsorption", "process": "epitaxy on Si from the vapour, or its doping, pretreatment or contamination", "equation": "Si₂Cl₆(g) → Si₂Cl₅* + Cl*", "surface": "Cl-covered Si(001)-2×1: rows of dimers, eight to a cell. Each dangling bond bears Cl, except at the reacting site. The site is the two atoms of one dimer (Si and Si), which are bare. What it costs to uncover a site isn't counted. In the equation, * marks a group on the surface.", "molecules": ["hexachlorodisilane"], "series": [{"series": "dissociative adsorption, as the reaction changes (crystal: Si; face: (001)-2×1; cover of the other sites: Cl; at the two atoms of one dimer (bare Si and bare Si))", "what_changes": "the reaction", "here": "Si₂Cl₆(g) → Si₂Cl₅* + Cl*"}, {"series": "dissociative adsorption, as the cover of the other sites changes (reaction: Si₂Cl₆(g) → Si₂Cl₅* + Cl*; crystal: Si; face: (001)-2×1; at the two atoms of one dimer (bare Si and bare Si))", "what_changes": "the cover of the other sites", "here": "Cl"}], "method": {"slab": "The slab has 7 atomic layers, and was built at the bulk's r²SCAN+rVV10 lattice constants. Its lowest two layers are held, as is the underside's ending of H. The top's reconstruction and cover were chosen, and weren't tested against others. For this record DFT relaxed all but the 64 held atoms of the slab's 158 (Si₁₁₂H₃₂Cl₁₄), in a periodic cell of 15.37 by 15.37 Å at 90° (2.36 nm²) that is 30 Å high. Any DFT that went into making the slab beforehand, as for its lattice constants, was done in our DFT code, another plane-wave PAW code.", "dft": "Plane-wave PAW DFT in VASP 6.6.1, with a cutoff of 500 eV, the single k-point (0.25, 0.25), Gaussian smearing of 0.02 eV and a dipole correction. Each gas is one molecule in a box, at the same cutoff. The PAW datasets are VASP's Cl_h, H_GW and Si, whose projectors are applied in real space on slabs. Structures were converged on r²SCAN+rVV10's own forces, to 0.03 eV/Å unless a doubt says otherwise, by our optimiser, in which a learned potential only chooses the next point. Each energy is then a single point from a fresh start, with its total moment held at a whole number. Where a closed shell on a slab had orbitals that polarise easily, or a narrow gap, a start with opposed moments was tried too, and a triplet if that won, if the gap was narrow or, in r²SCAN+rVV10, if one atom had filled and empty levels close together. A molecule with a small gap was tried at other total moments. Other methods began from r²SCAN+rVV10's moments, and on a slab kept an open shell's total. The lowest state is given, and that search can miss a lower one. The values in HSE06-D3(BJ), rev-vdW-DF2 and RPBE are such single points on r²SCAN+rVV10's structures, and not those methods' own minima or saddles. RPBE has no dispersion term, so can put a state that dispersion binds, as it does a large adsorbed molecule, far too high. Short launches in RPBE start each run, seed its spins, and print the charges of r²SCAN+rVV10's orbitals, which they then hold still. Their energies and forces, of which VASP can warn, aren't used.", "search": "Paths were searched with the potential PET-MAD (PET-MAD-S 1.6, learned from r²SCAN without spin), with D3(BJ) added. From 2 choices of reacting atoms it relaxed 99 poses with the bonds half made, tried to climb from 7 of them to saddles, and drove the bonds from 10 other starts, and found 7 paths, repeats included. 3 of the lowest paths were then tried in DFT. The record gives one that runs downhill from the gas if there is one, and otherwise the lowest, preferring those without side reactions. Each saddle has a negative curvature in DFT, and was followed down on both sides. A lower path, or another reaction altogether, may exist. Any barrier between the gas and the path's start wasn't searched for in DFT.", "clusters": "A value “on a cluster” is the slab's in HSE06-D3(BJ), plus the named method's less HSE06-D3(BJ)'s on H12Cl6Si11, which is cut from each structure around the reacting atoms, with H on its 12 cut bonds. A gas is its own cluster. Those runs are PySCF's, all-electron and scalar-relativistic (X2C), with density fitting and no counterpoise correction. The functionals are in x2c-TZVPPall with added diffuse functions, and the VV10 and rVV10 terms are evaluated on densities that were converged without them. Whatever the cluster leaves out, such as most of a molecule's binding by dispersion, stays the hybrid's. As a test of the cut, the change from r²SCAN+rVV10 to HSE06-D3(BJ) in the barrier differs by 0.03 eV between cluster and slab, or 6% of that value. In six other cases, ωB97M-V's values on a cluster lay a mean 0.07 eV (6%) from its values on the whole slab in our DFT code, mostly binding more, and 0.19 eV (25%) for one adsorption.", "zero_point_terms": "They are harmonic, from the vibrations of 14 atoms at and around the reacting bonds, with all the others held. Each is for r²SCAN+rVV10's own states, and needn't suit a method whose value is between others. DFT's are from central differences of 0.03 Å, which soften the turning of an X–H, so that a free H₂'s or HF's reads up to about 200i cm⁻¹. "}, "known_errors": ["This sort of step missed our check against measurements. Against 3 measured activation energies of hydrides' and HCl's sticking on Si(001) and Ge(001), with zero-point terms added and the lowest of our mechanisms for each, r²SCAN+rVV10 was off by 0.33 eV on average (98% of their mean size), and too low in each. On the same structures the error was 0.26 eV (77%) in HSE06-D3(BJ), 0.21 eV (62%) in rev-vdW-DF2, 0.19 eV (57%) in RPBE. An apparent activation energy of sticking is only a rough measure of the saddle's energy from the gas. These checks, and any counts of repeated searches, are from calculations in our DFT code, another code. On our DFT code's structures for 81 cases, VASP's barriers and energies differed from that code's by a mean 0.016 eV in r²SCAN+rVV10 (1.4% of their mean size), by 0.009 eV or less in HSE06-D3(BJ) and RPBE (under 1%), and by 0.031 eV in rev-vdW-DF2 (3%). In the 38 quickest of 64 cases that were repeated whole, r²SCAN+rVV10's values differed by a median 0.013 eV (1%). But three of those searches ended with another path or site, and had values up to fourfold, or 1.5 eV, apart.", "In 94 random steps of this kind, a second search with two to four times the tries found a path more than 0.1 eV lower, or one with no barrier, in 6, where barriers averaged 1.0 eV. Six slower ones hadn't ended, and neither search can find a mechanism that wasn't among its routes.", "In our DFT code, a finer k-mesh moved barriers and reaction energies by under 0.01 eV on average (under 1%), and by 0.17 eV at most.", "Energies are electronic ones, extrapolated to no smearing, with no zero-point, thermal or entropy terms and no spin–orbit coupling. They hold for this slab and coverage, and the slab's size wasn't varied for this case."], "reacting_bonds": {"site_and_mechanism": "Si₂Cl₅ goes to a surface Si atom and Cl to the other", "bonds_to_form": ["Si160–Si12", "Cl161–Si11"], "bonds_to_break": ["Si160–Cl161"]}, "outcome": "One saddle was found on the path.", "values": [{"quantity": "barrier", "definition": "The energy of the saddle less that of the path's start.", "eV": {"r²SCAN+rVV10": 0.53, "HSE06-D3(BJ)": 0.49, "rev-vdW-DF2": 0.5, "RPBE": 0.66, "ωB97M-V on a cluster": 0.68}, "agreement": "The slab's 3 methods with dispersion span 0.04 eV, or 8% of r²SCAN+rVV10's value.", "zero_point_term_to_add_eV": {"r²SCAN+rVV10": -0.01}}, {"quantity": "saddle's energy from the gas", "definition": "The energy of the saddle less that of the reactants apart. It's negative where the saddle lies below the gas's level.", "eV": {"r²SCAN+rVV10": -0.12, "HSE06-D3(BJ)": -0.34, "rev-vdW-DF2": -0.21, "RPBE": 1.12, "ωB97M-V on a cluster": -0.13}, "agreement": "The slab's 3 methods with dispersion agree on the sign, and span 0.22 eV, or 183% of r²SCAN+rVV10's value. RPBE, without dispersion, has the opposite sign to r²SCAN+rVV10.", "zero_point_term_to_add_eV": {"r²SCAN+rVV10": 0.0}}, {"quantity": "reverse barrier", "definition": "The energy of the saddle less that of the path's end.", "eV": {"r²SCAN+rVV10": 2.08, "HSE06-D3(BJ)": 2.11, "rev-vdW-DF2": 1.86, "RPBE": 1.28, "ωB97M-V on a cluster": 2.19}, "agreement": "The slab's 3 methods with dispersion span 0.25 eV, or 12% of r²SCAN+rVV10's value.", "zero_point_term_to_add_eV": {"r²SCAN+rVV10": -0.04}}, {"quantity": "largest rise", "definition": "Each method's own largest rise from one state to a later one, between the reactants and the products, among the states that it calculated. In r²SCAN+rVV10 it's from the path's start to the saddle.", "eV": {"r²SCAN+rVV10": 0.53, "HSE06-D3(BJ)": 0.49, "rev-vdW-DF2": 0.5, "RPBE": 1.12, "ωB97M-V on a cluster": 0.68}, "agreement": "The slab's 3 methods with dispersion span 0.04 eV, or 8% of r²SCAN+rVV10's value.", "zero_point_term_to_add_eV": {"r²SCAN+rVV10": -0.01}}, {"quantity": "adsorption energy", "definition": "The energy of the path's start less that of the reactants apart. It's negative where the gas binds, before it reacts. Only places near the reacting sites were searched.", "eV": {"r²SCAN+rVV10": -0.65, "HSE06-D3(BJ)": -0.83, "rev-vdW-DF2": -0.7, "RPBE": 0.46, "ωB97M-V on a cluster": -0.81}, "agreement": "The slab's 3 methods with dispersion agree on the sign, and span 0.18 eV, or 28% of r²SCAN+rVV10's value. RPBE, without dispersion, has the opposite sign to r²SCAN+rVV10.", "zero_point_term_to_add_eV": {"r²SCAN+rVV10": 0.01}}, {"quantity": "reaction energy", "definition": "The energy of the path's end less that of the reactants apart. It's negative where the step releases energy. The product is the minimum in which this path ends, and may not be the lowest.", "eV": {"r²SCAN+rVV10": -2.2, "HSE06-D3(BJ)": -2.45, "rev-vdW-DF2": -2.06, "RPBE": -0.16, "ωB97M-V on a cluster": -2.33}, "agreement": "The slab's 3 methods with dispersion agree on the sign, and span 0.39 eV, or 18% of r²SCAN+rVV10's value. RPBE, without dispersion, has the same sign as r²SCAN+rVV10.", "zero_point_term_to_add_eV": {"r²SCAN+rVV10": 0.04}}], "rate_constants": {"about": "log₁₀ of rates in s⁻¹ over one saddle at one site, by harmonic transition-state theory. Each takes its method's energies, and r²SCAN+rVV10's quantum vibrations of the atoms that the zero-point terms cover, with those under 50 cm⁻¹ raised to that. The spread is that of the methods with dispersion. It isn't the whole error, since tunnelling, other paths, anharmonic motion and the other atoms' entropy are left out. None is given where a barrier is too low for the theory, or from a molecule that the method binds by under 3kT. They haven't been checked against measurements, and aren't rates of growth or etching.", "tables": [{"of": "From the gas over the saddle. It's for a free site and an ideal gas at 1 Torr, and holds while adsorbed molecules mostly desorb again. None is given where they would mostly fill the site.", "rates": [{"celsius": 400, "log10_per_second": {"r²SCAN+rVV10": 0.4, "HSE06-D3(BJ)": 2.0, "rev-vdW-DF2": 1.0, "RPBE": -8.9, "ωB97M-V on a cluster": 0.5}, "spread_in_decades": 1.6}, {"celsius": 600, "log10_per_second": {"r²SCAN+rVV10": 0.4, "HSE06-D3(BJ)": 1.6, "rev-vdW-DF2": 0.9, "RPBE": -6.8, "ωB97M-V on a cluster": 0.5}, "spread_in_decades": 1.2}, {"celsius": 800, "log10_per_second": {"r²SCAN+rVV10": 0.4, "HSE06-D3(BJ)": 1.4, "rev-vdW-DF2": 0.8, "RPBE": -5.4, "ωB97M-V on a cluster": 0.5}, "spread_in_decades": 1.0}, {"celsius": 1000, "log10_per_second": {"r²SCAN+rVV10": 0.5, "HSE06-D3(BJ)": 1.3, "rev-vdW-DF2": 0.8, "RPBE": -4.4, "ωB97M-V on a cluster": 0.5}, "spread_in_decades": 0.8}]}, {"of": "From the path's start over the saddle. The molecule can desorb instead, so this doesn't rank gases by how readily they react.", "rates": [{"celsius": 400, "log10_per_second": {"r²SCAN+rVV10": 8.2, "HSE06-D3(BJ)": 8.5, "rev-vdW-DF2": 8.4, "RPBE": null, "ωB97M-V on a cluster": 7.1}, "spread_in_decades": 1.4}, {"celsius": 600, "log10_per_second": {"r²SCAN+rVV10": 9.1, "HSE06-D3(BJ)": 9.3, "rev-vdW-DF2": 9.3, "RPBE": null, "ωB97M-V on a cluster": 8.3}, "spread_in_decades": 1.0}, {"celsius": 800, "log10_per_second": {"r²SCAN+rVV10": 9.7, "HSE06-D3(BJ)": 9.8, "rev-vdW-DF2": 9.8, "RPBE": null, "ωB97M-V on a cluster": 9.0}, "spread_in_decades": 0.8}, {"celsius": 1000, "log10_per_second": {"r²SCAN+rVV10": 10.1, "HSE06-D3(BJ)": 10.2, "rev-vdW-DF2": 10.2, "RPBE": null, "ωB97M-V on a cluster": 9.5}, "spread_in_decades": 0.7}]}, {"of": "Backwards from the path's end over the saddle.", "rates": [{"celsius": 400, "log10_per_second": {"r²SCAN+rVV10": -2.2, "HSE06-D3(BJ)": -2.5, "rev-vdW-DF2": -0.6, "RPBE": 3.8, "ωB97M-V on a cluster": -3.1}, "spread_in_decades": 2.5}, {"celsius": 600, "log10_per_second": {"r²SCAN+rVV10": 1.4, "HSE06-D3(BJ)": 1.1, "rev-vdW-DF2": 2.6, "RPBE": 6.0, "ωB97M-V on a cluster": 0.7}, "spread_in_decades": 1.9}, {"celsius": 800, "log10_per_second": {"r²SCAN+rVV10": 3.6, "HSE06-D3(BJ)": 3.4, "rev-vdW-DF2": 4.6, "RPBE": 7.3, "ωB97M-V on a cluster": 3.0}, "spread_in_decades": 1.6}, {"celsius": 1000, "log10_per_second": {"r²SCAN+rVV10": 5.1, "HSE06-D3(BJ)": 5.0, "rev-vdW-DF2": 6.0, "RPBE": 8.3, "ωB97M-V on a cluster": 4.6}, "spread_in_decades": 1.4}]}]}, "notes": ["HSE06-D3(BJ)'s exact exchange is on VASP's coarser grid (PRECFOCK = Fast). "], "states": {"about": "All of these are r²SCAN+rVV10's, unless a key names another method. An atom's number is its place in the cell, and a bonded neighbour is any atom within about 1.3 times the sum of the covalent radii, which at a saddle can be a mere contact. Energies count from the surface before the step, with any arriving gas far away. An imaginary wavenumber is from DFT's curvature along a direction that the optimiser's model gave, so its size is roughly a lower limit. A slab's gap and edges are those of the whole thin slab at its k-points, surface states and underside included, so they aren't the material's own. Those points omit Γ, so they can overstate even the slab's gap, and serve only to compare states. Where a molecule has no bound empty level, its LUMO is a state of its box. The dipole is the whole cell's, and is positive where its positive end is on top. Bader's charges are left out where their basins were doubtful, and on a slab with covalent bonds between like atoms, where their signs can mislead. Hirshfeld's are on another scale, and are usually several times smaller. ", "in_order": [{"state": "the surface before the step", "is": "a minimum", "bonded_neighbours_Å": {"Si11": "Si12 2.30, Si27 2.38, Si23 2.38", "Si12": "Si11 2.30, Si28 2.33, Si24 2.33"}, "hirshfeld_charges_e": {"Si11": -0.05, "Si12": 0.11}, "gap_eV": {"r²SCAN+rVV10": 1.16, "HSE06-D3(BJ)": 1.56}, "band_edges_from_the_vacuum_eV": {"r²SCAN+rVV10": {"highest_filled": -6.07, "lowest_empty": -4.9}, "HSE06-D3(BJ)": {"highest_filled": -6.32, "lowest_empty": -4.76}}, "dipole_e_Å": -1.1}, {"state": "the arriving gas", "is": "a molecule of Si₂Cl₆", "lengths_Å": {"Si160–Cl161": 2.03}, "bonded_neighbours_Å": {"Si160": "Cl161 2.03, Cl162 2.03, Cl163 2.03, Si159 2.33", "Cl161": "Si160 2.03"}, "hirshfeld_charges_e": {"Si160": 0.26, "Cl161": -0.09}, "homo_lumo_gap_eV": {"r²SCAN+rVV10": 6.09, "HSE06-D3(BJ)": 6.82}}, {"state": "the path's start", "is": "a minimum", "energy_eV": -0.65, "lengths_Å": {"Si160–Si12": 4.3, "Cl161–Si11": 2.55, "Si160–Cl161": 2.12}, "bonded_neighbours_Å": {"Si11": "Si23 2.35, Si27 2.35, Si12 2.37, Cl161 2.55", "Si12": "Si11 2.37, Si24 2.39, Si28 2.39", "Si160": "Cl162 2.01, Cl163 2.01, Cl161 2.12, Si159 2.33", "Cl161": "Si160 2.12, Si11 2.55"}, "hirshfeld_charges_e": {"Si11": 0.09, "Si12": -0.09, "Si160": 0.27, "Cl161": 0.02}, "gap_eV": {"r²SCAN+rVV10": 1.45, "HSE06-D3(BJ)": 1.85}, "dipole_e_Å": -0.58}, {"state": "the saddle", "is": "a saddle", "energy_eV": -0.12, "lengths_Å": {"Si160–Si12": 3.19, "Cl161–Si11": 2.22, "Si160–Cl161": 2.33}, "angles_deg": {"Cl161–Si160–Si12": 76, "Si160–Cl161–Si11": 106}, "bonded_neighbours_Å": {"Si11": "Cl161 2.22, Si23 2.33, Si27 2.33, Si12 2.37", "Si12": "Si11 2.37, Si24 2.41, Si28 2.41", "Si160": "Cl163 2.03, Cl162 2.03, Cl161 2.33, Si159 2.35", "Cl161": "Si11 2.22, Si160 2.33"}, "hirshfeld_charges_e": {"Si11": 0.07, "Si12": -0.06, "Si160": 0.24, "Cl161": 0.04}, "gap_eV": {"r²SCAN+rVV10": 1.7, "HSE06-D3(BJ)": 2.11}, "dipole_e_Å": -0.95}, {"state": "the path's end", "is": "a minimum", "energy_eV": -2.2, "lengths_Å": {"Si160–Si12": 2.35, "Cl161–Si11": 2.06, "Si160–Cl161": 4.29}, "bonded_neighbours_Å": {"Si11": "Cl161 2.06, Si23 2.36, Si27 2.36, Si12 2.41", "Si12": "Si160 2.35, Si24 2.36, Si28 2.36, Si11 2.41", "Si160": "Cl162 2.05, Cl163 2.05, Si159 2.34, Si12 2.35", "Cl161": "Si11 2.06"}, "hirshfeld_charges_e": {"Si11": 0.11, "Si12": -0.01, "Si160": 0.17, "Cl161": -0.08}, "gap_eV": {"r²SCAN+rVV10": 1.85, "HSE06-D3(BJ)": 2.29}, "dipole_e_Å": -1.1}]}, "structures": {"about": "Positions in Å of the reacting groups and the atoms that hold them, with the vacuum along +z. The slab is periodic in its plane, so two bonded atoms may be printed a cell apart. The minima and saddles are r²SCAN+rVV10's.", "the path's start": "Si11 8.72 7.69 14.71; Si12 11.01 7.69 15.30; Si23 7.80 5.75 13.75; Si24 11.41 5.86 13.81; Si27 7.80 9.62 13.75; Si28 11.42 9.52 13.81; Si159 6.63 7.74 20.22; Si160 8.44 7.69 18.75; Cl161 7.41 7.69 16.89; Cl162 9.60 9.33 18.85; Cl163 9.55 6.02 18.88; Cl164 7.32 7.75 22.13; Cl165 5.57 9.42 19.83; Cl166 5.51 6.09 19.87", "the saddle": "Si11 8.51 7.69 14.75; Si12 10.81 7.68 15.30; Si23 7.78 5.72 13.73; Si24 11.42 5.85 13.86; Si27 7.78 9.65 13.73; Si28 11.42 9.53 13.86; Si159 8.04 7.76 20.01; Si160 9.57 7.69 18.23; Cl161 7.71 7.69 16.82; Cl162 10.66 9.37 18.56; Cl163 10.50 5.91 18.53; Cl164 9.09 7.72 21.75; Cl165 6.93 9.46 19.92; Cl166 6.79 6.15 19.93", "the path's end": "Si11 8.38 7.69 14.97; Si12 10.79 7.69 14.99; Si23 7.78 5.77 13.74; Si24 11.43 5.75 13.82; Si27 7.78 9.61 13.74; Si28 11.43 9.63 13.82; Si159 10.89 7.69 19.14; Si160 11.93 7.69 17.05; Cl161 7.65 7.68 16.89; Cl162 13.16 9.33 17.03; Cl163 13.17 6.05 17.02; Cl164 12.37 7.72 20.54; Cl165 9.73 9.35 19.36; Cl166 9.77 6.01 19.37"}, "run_times": ["relaxations with the learned potential PET-MAD and D3(BJ) (158 atoms): 81 s on 8 vCPUs (AMD EPYC).", "search for the step's paths with the learned potential PET-MAD and D3(BJ) (166 atoms): 4,335 s on 16 vCPUs (AMD EPYC).", "single points of a molecule or a capped cluster in HSE06-D3(BJ), ωB97M-V, r²SCAN+rVV10, in a triple-zeta basis, in PySCF, 2 runs (8 to 21 atoms): 85 to 267 s each on 8 vCPUs (AMD EPYC).", "single points of a molecule or a capped cluster in HSE06-D3(BJ), ωB97M-V, r²SCAN+rVV10, in a triple-zeta basis, in PySCF, 3 runs (29 atoms): 345 to 515 s each on 32 vCPUs (AMD EPYC)."]}